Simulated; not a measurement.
{"formula": "ThIrBC", "space_group": "P4/nmm", "property": "electric field gradients and quadrupole couplings", "method": {"name": "r²SCAN", "program": "dft", "known_error": "These runs use's own PAW data, which differ from the ground state's."}, "notes": ["The gradients are for atoms at rest. Vzz is the tensor's principal value of largest size. A coupling is the size of eQVzz/h, for the isotope's tabulated quadrupole moment Q (Stone, IAEA, INDC(NDS)-0833, 2021).", "Spin–orbit coupling is left out, which can move the gradients at and beside Th and Ir. In our tests it moved some heavy elements' by next to nothing, and Bi's in Bi₂Se₃ by over half.", "We haven't compared a gradient at Th with measurement, so the known error doesn't cover it."], "caution": "Some of these results are doubtful; see the notes after them.", "structure": {"origin_choice": 2, "cell": {"a": 3.869, "c": 7.696}, "sites": [["Th", "2c", 0.25, 0.25, 0.3283], ["Ir", "2a", 0.75, 0.25, 0], ["B", "2c", 0.25, 0.25, 0.8564], ["C", "2c", 0.25, 0.25, 0.65]], "relaxed_in": "r²SCAN", "starting_structure": "a calculated one from the Open Quantum Materials Database"}, "values": {"sites": {"Th": {"Vzz_1e21_V_per_m2": -14.3, "asymmetry": 0.0, "isotope": "229Th", "quadrupole_coupling_size_MHz": 1079, "highest_NQR_line_MHz": 324}, "Ir": {"Vzz_1e21_V_per_m2": 48.0, "asymmetry": 0.0, "Vzz_axis": "along c", "isotope": "191Ir", "quadrupole_coupling_size_MHz": 948, "highest_NQR_line_MHz": 474}, "B": {"Vzz_1e21_V_per_m2": -1.2, "asymmetry": 0.0, "isotope": "11B", "quadrupole_coupling_size_MHz": 1.18, "highest_NQR_line_MHz": 0.589}, "C": {"Vzz_1e21_V_per_m2": -1.17, "asymmetry": 0.0}}}, "ground_state": {"method": "r²SCAN", "program": "dft", "energy_above_hull_meV_per_atom": 0, "magnetic_order": "none"}, "notes_on_the_results": {"notes": ["By Löwdin's projections in the DFT code, Ir's d orbitals hold 7.88 electrons, and dxy + dx²−y² − (dxz + dyz)/2 − dz² is −0.22, with z along the axis of Vzz. These counts move charge from anions to cations, so they compare only between sites with like neighbours, and to about 0.03 electron. A positive imbalance makes Vzz more positive, but uneven p orbitals, which aren't counted, often outweigh it.", "The gradient at Ir is less sure than the known error says.", "At Th, B and C, a coarser mesh of k-points may change the gradient by up to a quarter, or by 0.04 × 10²¹ V/m² where it is small."]}, "run_times": {"this_property": ["r²SCAN single point with electric field gradients (8 atoms, 3,388 k-points): 34 s on 4 vCPUs (Intel Xeon).", "r²SCAN single point with electric field gradients on a coarser k-mesh as a check (8 atoms, 1,620 k-points): 23 s on 4 vCPUs (Intel Xeon).", "r²SCAN single point (8 atoms, 810 k-points): 21 s on 4 vCPUs (Intel Xeon).", "Together these used 5.2 vCPU-minutes."]}}